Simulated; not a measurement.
{"formula": "Ba4RhNBr2", "space_group": "P2/m", "property": "refractive index and optical absorption", "method": {"name": "r²SCAN+rVV10 by independent particles, moved to HSE06's gap, without excitons, local fields, phonons or spin–orbit coupling", "program": "dft", "known_error": "In our tests on 54 crystals with direct gaps over 1.2 eV, it missed the refractive index measured below the gap by 3% on average, while Abbe numbers were about a quarter too high, and absorption near the edge was often only half the measured."}, "notes": ["The onsets share the error of HSE06's gap. In our tests on 13 compounds of Ru, Rh or Os without moments, to which it gave under 2.3 eV, HSE06's gap was always wider than the measured one, by 0.35 eV on average.", "Coordinates of k are in the reciprocal axes of the conventional cell."], "caution": "Some of these results are doubtful; see the notes after them.", "structure": {"cell": {"a": 7.443, "b": 4.293, "c": 8.235, "beta": 107.41}, "sites": [["Ba", "2m", 0.2786, 0, 0.8085], ["Ba", "2n", 0.2577, 0.5, 0.1966], ["Rh", "1a", 0, 0, 0], ["N", "1e", 0.5, 0.5, 0], ["Br", "1f", 0, 0.5, 0.5], ["Br", "1g", 0.5, 0, 0.5]], "relaxed_in": "r²SCAN+rVV10", "starting_structure": "a calculated one from the Alexandria database"}, "values": {"refractive_index_at_long_wavelengths": 2.79, "electronic_permittivity": 7.78, "refractive_index_at_589_nm": 3.11, "refractive_index_at_589_nm_by_polarisation": {"along b": 2.9, "at 31° from c": 2.94, "at 13° from a": 3.52}, "birefringence_at_long_wavelengths": 0.193, "birefringence_at_589_nm": 0.621, "abbe_number": null, "onset_of_direct_absorption_at_1_per_μm_eV": 1.31, "onset_above_band_gap_eV": 0.61, "onset_of_direct_absorption_at_10_per_μm_eV": 1.66, "direct_absorption_at_589_nm_per_μm": 17, "efficiency_of_an_ideal_solar_cell_0.5_μm_thick_by_direct_absorption_percent": 13.5}, "ground_state": {"method": "r²SCAN+rVV10", "program": "dft", "energy_above_hull_meV_per_atom": 10, "magnetic_order": "none"}, "notes_on_the_results": {"notes": ["Every transition is moved up by 0.14 eV, which makes the least direct gap 1.26 eV, as in HSE06. The band gap in HSE06 is 0.70 eV, and without phonons nothing is absorbed between the two.", "The transition across r²SCAN+rVV10's least direct gap, at the zone-boundary point k = (0, 0, 0.5), is weak: its Kane energy 2|p|²/m is 0.54 eV, as a mean over polarisations. The first transition at that point whose mean Kane energy is 1 eV or more lies 1.30 eV higher.", "Some polarisation reaches 1 per μm at 1.27 eV, and at 1.40 eV all of them do, a spread of 0.13 eV. The first polarisation lies at 33° from c and the last at 36° from a, 70° apart.", "Up to 8 eV, the mean ε₂, smoothed by 0.1 eV, has peaks of 9.2 at 3.1 eV and 4.9 at 6.5 eV.", "Light of 589 nm lies above the direct gap, so the index there is the real part of a complex one, which we haven't tested and which can change fast with the wavelength. The mean index rises by 0.2231 from 656 to 486 nm, for an Abbe number of 9.5, which doesn't count, since the crystal absorbs at or near those wavelengths.", "Sunlight (AM1.5G) offers 60.7 mA/cm² above the band gap of 0.70 eV, of which a film 500 nm thick on a mirror, with no reflection at its front, absorbs 35.9 by direct transitions. With only the radiative loss of a perfect absorber with that gap, a film's efficiency would be 13.5%. With so indirect a gap a real film also absorbs with a phonon's help, as silicon does, and could be far more efficient.", "The remaining notes are on the crystal's structure and ground state.", "In our tests on compounds of Rh, Ir, Pd, Pt or Au with oxygen or a halogen, so narrow a gap in r²SCAN+rVV10 was typically 45 to 65% narrower than HSE06's, which may itself be too wide."]}, "run_times": {"this_property": ["HSE06 single point with band energies (8 atoms, 72 k-points, bands at 5 k-points): 27 s on 16 vCPUs (Intel Xeon).", "HSE06 single point (8 atoms, 72 k-points): 39 s on 16 vCPUs (Intel Xeon).", "r²SCAN+rVV10 single point with independent-particle optics (8 atoms, 140 k-points, 70-point k-mesh for the optics, 108 bands, k·p interpolation between the k-points): 2.4 min on 4 vCPUs (Intel Xeon).", "r²SCAN+rVV10 single point with independent-particle optics (8 atoms, 140 k-points, 1 k-point for the optics, 39 empty bands): 53 s on 4 vCPUs (Intel Xeon).", "Together these used 31 vCPU-minutes."]}}